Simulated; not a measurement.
{"formula": "RbGeSbSe3", "space_group": "P2_1/m", "property": "Mössbauer parameters", "of": {"nucleus": "121Sb"}, "method": {"name": "r²SCAN+rVV10", "program": "dft", "known_error": "In our tests its isomer shifts missed 16 measured ones by 0.5 mm/s on average, and its quadrupole couplings missed 83 measured ones of various elements, three of them Sb's, by 10% in the median."}, "notes": ["The parameters are for atoms at rest. Velocities are for the γ ray of 37.13 keV. The coupling is eQVzz, for the ground level's tabulated quadrupole moment Q of −543 mb (Stone, IAEA, INDC(NDS)-0833, 2021).", "The isomer shift is against InSb, from the density at the nucleus by a straight line that is fitted to the measured shifts of 16 sites. In our tests that line put InSb itself at +0.47 mm/s, and not at zero. How well it ranks similar crystals hasn't been tested.", "Spin–orbit coupling is left out, which can move the gradients at and beside Sb. In our tests it moved some heavy elements' by next to nothing, and Bi's in Bi₂Se₃ by over half.", "The remaining notes are on the crystal's structure and ground state.", "Without spin–orbit coupling, a narrow gap in r²SCAN+rVV10 of a compound of Sb, Te, Hg or Tl can be too wide as well as too narrow."], "values": {"sites": {"Sb": {"isomer_shift_mm_per_s": -8.31, "quadrupole_coupling_mm_per_s": -0.43, "Vzz_1e21_V_per_m2": 0.99, "asymmetry": 0.78, "Vzz_axis": "along a"}}}, "structure": {"cell": {"a": 8.696, "b": 3.992, "c": 11.225, "beta": 111.2}, "sites": [["Rb", "2e", 0.2368, 0.25, 0.2843], ["Ge", "2e", 0.1248, 0.25, 0.5544], ["Sb", "2e", 0.6307, 0.25, 0.1551], ["Se", "2e", 0.1132, 0.25, 0.7704], ["Se", "2e", 0.6204, 0.25, 0.9055], ["Se", "2e", 0.6684, 0.25, 0.4267]], "relaxed_in": "r²SCAN+rVV10", "starting_structure": "a calculated one from the Alexandria database"}, "ground_state": {"method": "r²SCAN+rVV10", "program": "dft", "energy_above_hull_meV_per_atom": 54, "magnetic_order": "none"}, "notes_on_the_results": {"notes": ["By Löwdin's projections, Sb's valence shell holds 1.96 s and 2.36 p electrons, of which the p orbital along the axis of Vzz holds 0.79 electrons, and the two across it 0.79 each on average. These counts move charge from anions to cations, so they compare only between sites with like neighbours, and to about 0.03 electron. In our tests an imbalance of under 0.2 electron followed the gradient poorly. In a few test crystals an s electron was worth about −19 mm/s of shift, and a p electron +1."]}, "run_times": {"this_property": ["r²SCAN+rVV10 single point with electric field gradients (12 atoms, 120 k-points): 13 s on 16 vCPUs (Intel Xeon).", "r²SCAN+rVV10 single point (12 atoms, 120 k-points): 22 s on 16 vCPUs (Intel Xeon).", "Together these used 9.3 vCPU-minutes."]}}